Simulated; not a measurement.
{"formula": "CaY5Se6", "space_group": "C2/m", "property": "surface energy and work function", "of": {"face": "(0 0 1)", "termination": "half a plane of CaY2, with 3 Se at 1.67 Å beneath it as cut"}, "method": {"name": "r²SCAN on a slab", "program": "dft", "known_error": "In our r²SCAN tests, work functions were 0.2 eV too low on average and up to 0.7 (37 faces of 16 crystals), and five elements' mean surface energies within 21% of measurement; compounds' are untested."}, "notes": ["The surface stress is rough: in our test on one face of a metal, it went from 0.8 to 1.9 N/m with the mesh and the thickness.", "The cut leaves half of one plane on each side, and a face that ends in a whole plane can have very different values.", "The slab is bare and stoichiometric. A learned potential (PET-OMat) chose its cut and starting positions, from which r²SCAN relaxed it. A reconstruction may have been missed, and no other thickness was tried."], "values": {"surface_energy_J_per_m2": 0.98, "work_function_eV": 3.08, "tensile_surface_stress_averaged_over_directions_N_per_m": 0.2, "outer_atoms_move_out_from_slab_middle_A": {"Y": -0.25, "Ca": -0.03}}, "structure": {"cell": {"a": 7.053, "b": 12.279, "c": 7.084, "beta": 109.46}, "sites": [["Ca", "2a", 0, 0, 0], ["Y", "2d", 0, 0.5, 0.5], ["Y", "4g", 0, 0.3325, 0], ["Y", "4h", 0, 0.1656, 0.5], ["Se", "4i", 0.2507, 0, 0.752], ["Se", "8j", 0.2495, 0.3335, 0.7485]], "relaxed_in": "r²SCAN", "starting_structure": "a calculated one from the Alexandria database", "slab": {"atoms": 48, "thickness_A": 13.4, "surface_cell": {"a": 7.05, "b": 12.28, "gamma": 90.0}}}, "ground_state": {"method": "r²SCAN", "program": "dft", "energy_above_hull_meV_per_atom": 10, "magnetic_order": "none"}, "notes_on_the_results": {"notes": ["The cut breaks 13.9 Y–Se (2.89 Å) and 6.9 Ca–Se (2.88 to 2.89 Å) bonds per nm², for the two new faces together.", "Another cut of this face gives 1.03 J/m², as the mean of its two sides."]}, "run_times": {"this_property": ["The learned potential PET-OMat, first guess at the structure, which DFT may not use (12 atoms): 10 s on 4 vCPUs (Intel Xeon).", "The learned potential PET-OMat, screening and relaxations of candidate slabs, 3 runs (at most 112 atoms): from 35 s (1 face) to 3.6 min (17 faces) on 16 vCPUs, summing to 5.1 min.", "r²SCAN relaxation in a fixed cell, 4 runs (cell with vacuum): from 68 s (24 atoms, 36 k-points, 6 steps) to 3.9 min (48 atoms, 18 k-points, 5 steps) on 16 vCPUs (Intel Xeon), summing to 8.5 min.", "r²SCAN single point, 8 runs: from 33 s (12 atoms, 640 k-points) to 3.1 min (48 atoms, 35 k-points, cell with vacuum) on 16 vCPUs (Intel Xeon), summing to 15 min.", "Together these used 7.5 vCPU-hours.", "These runs were for 4 cuts of its faces together."]}}